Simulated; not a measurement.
{"formula": "Ti2Pt4Zn3", "space_group": "C2/m", "property": "plasma frequency and Fermi velocity", "method": {"name": "r²SCAN", "program": "The DFT code and BoltzTraP2 26.3.1", "known_error": "In our tests on 28 metals, its plasma frequencies missed the measured ones by 13% in the median and were mostly too high, most of all in the magnets Fe and FeSn, at 1.7 and 2.6 times the measured."}, "notes": ["BoltzTraP2 interpolated the bands from 1214 irreducible k-points. The sums over the Fermi surface are at 300 K, without spin–orbit coupling. The plasma frequency is Drude's, unscreened. All electrons are taken to have one mean free path λ, which isn't calculated. Correlations that make electrons heavier are left out."], "values": {"plasma_frequency_eV": 3.34, "rms_fermi_velocity_1e5_m_per_s": 4.0, "resistivity_times_mean_free_path_1e-16_ohm_m2": 19.2, "lowest_plasma_frequency_eV": 2.41, "highest_plasma_frequency_eV": 4.11, "resistivity_times_mean_free_path_along_best_axis_1e-16_ohm_m2": 13.1, "resistivity_times_mean_free_path_along_worst_axis_1e-16_ohm_m2": 33.2}, "structure": {"cell": {"a": 8.43, "b": 3.928, "c": 8.3, "beta": 106.05}, "sites": [["Ti", "4i", 0.3232, 0, 0.7796], ["Pt", "4i", 0.0211, 0, 0.3296], ["Pt", "4i", 0.3388, 0, 0.1098], ["Zn", "2a", 0, 0, 0], ["Zn", "4i", 0.3448, 0, 0.4442]], "relaxed_in": "r²SCAN", "starting_structure": "a calculated one from the Alexandria database"}, "ground_state": {"method": "r²SCAN", "program": "dft", "energy_above_hull_meV_per_atom": 36, "magnetic_order": "none"}, "notes_on_the_results": {"notes": ["The plasma frequency is 4.11 eV at 15° from [10−1], 3.28 along b and 2.41 at 14° from [101], with a root mean square of 3.34. On their own k-mesh, these sums have 0.39 states per eV and atom at the Fermi level.", "The resistivity times λ is 13.1 × 10⁻¹⁶ Ω m² at 12° from [10−1], 19.8 along b and 33.2 at 11° from [101], with a harmonic mean of 19.2."]}, "run_times": {"this_property": ["r²SCAN single point with band energies, 5 runs (9 atoms, 320 k-points): from 11 s (bands at 164 k-points) to 23 s (bands at 1,214 k-points) on 16 vCPUs (AMD EPYC), summing to 81 s.", "BoltzTraP2, band interpolation and Boltzmann transport, 3 runs (9 atoms, 5 bands): from 3 s (164 irreducible k-points) to 7 s (1,214 irreducible k-points) on 4 vCPUs (AMD EPYC), summing to 14 s.", "Together these used 23 vCPU-minutes."]}}